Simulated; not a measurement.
{"formula": "TiCrIrGa", "space_group": "F-43m", "property": "orbital make-up of the electronic states", "method": {"name": "r²SCAN, with Löwdin's projections of the states", "program": "our DFT code", "known_error": "In our tests on 61 crystals, our DFT code and VASP agreed within 0.05 eV on a centre and 1 point on a share nine times in ten, but another choice of orbitals often changes a share by 10 to 60% of itself, and typically moves a centre by 0.1 eV, or by 0.3 for an early metal's d and 0.7 for a metal's p."}, "notes": ["Our DFT code projects the states on free atoms' orbitals, made orthogonal by Löwdin's method, and our own script averages over energy, so counts and shares are approximate.", "A shell's centre is the mean energy of the middle 80% of its filled states, over all its element's atoms, and its marks are the means around their 10% and 90% points. Its count includes its share of the bonds, so a formally empty shell has one too.", "Energies are from the Fermi level, and states are counted down to −12 eV, or −17 for Ti 3d, Cr 3d, Ga 4s and Ga 4p. A shell may have gaps between its marks, so its centre is a mean and needn't be a level. Weight in a distant band can pull a mark far out, and the centre too.", "Densities of states are of both spins, and are converged to about 5%, except beside narrow peaks and in dips. Those at the Fermi level are averaged over about 0.1 eV, so beside a steep edge they take in its tail.", "The rest of the states lies in shells that aren't named, such as most elements' outer s, or in no orbital, as between the atoms. Most metals' empty p shells aren't projected on, so their neighbours' counts and shares take in part of that weight.", "These states are calculated without spin–orbit coupling, which would split Ir 5d.", "The remaining notes are on the crystal's structure and ground state.", "r²SCAN puts the magnetic metals Cr, Fe and Co too low in energy beside many of their compounds, so one that has been made can seem unstable, most of all where that element is among its competing phases.", "r²SCAN can give a metal moments that are too large, or that the real one lacks, and can choose the wrong order."], "caution": "The crystal's structure or ground state is in some doubt; see the notes after the results.", "values": {"filled_shells": {"Ti 3d": {"electrons_per_atom": 2.9, "centre_eV": -2.82, "lower_mark_eV": -5.6, "upper_mark_eV": -0.8}, "Cr 3d": {"electrons_per_atom": 5.1, "centre_eV": -2.46, "lower_mark_eV": -4.9, "upper_mark_eV": -0.8}, "Ir 5d": {"electrons_per_atom": 8.0, "centre_eV": -3.93, "lower_mark_eV": -5.5, "upper_mark_eV": -2.2}, "Ga 4s": {"electrons_per_atom": 1.2, "centre_eV": -8.16, "lower_mark_eV": -9.8, "upper_mark_eV": -3.2}, "Ga 4p": {"electrons_per_atom": 2.6, "centre_eV": -4.23, "lower_mark_eV": -6.6, "upper_mark_eV": -1.7}}, "states_at_the_fermi_level_per_eV_per_atom": 0.61, "mean_states_per_eV_per_atom_in_ranges_from_the_fermi_level": {"−1.5 to 0 eV": 0.37, "−0.3 to 0 eV": 0.42, "0 to 0.3 eV": 0.82, "0 to 1.5 eV": 0.95}, "shares_at_the_fermi_level_percent": {"Cr 3d": 52, "Ti 3d": 26, "Ir 5d": 12, "Ga 4p": 2, "the rest": 6}, "states_at_the_fermi_level_per_eV_per_atom_of_its_element": {"Ti 3d": 0.64, "Cr 3d": 1.27, "Ir 5d": 0.3, "Ga 4s": 0.012, "Ga 4p": 0.052}}, "structure": {"cell": {"a": 6.091}, "sites": [["Ti", "4a", 0, 0, 0], ["Cr", "4c", 0.25, 0.25, 0.25], ["Ir", "4d", 0.75, 0.75, 0.75], ["Ga", "4b", 0.5, 0.5, 0.5]], "relaxed_in": "r²SCAN", "starting_structure": "a calculated one from the Open Quantum Materials Database"}, "ground_state": {"method": "r²SCAN", "program": "our DFT code", "energy_above_hull_meV_per_atom": 96, "magnetic_order": "antiferromagnetic", "kind_of_order_is_decided_in_this_method": false}, "notes_on_the_results": {"notes": ["Within 1.5 eV of the Fermi level the density of states, per eV and atom and averaged over about 0.1 eV, is highest (1.28) at the upper end of that range. Within 1.5 eV of the Fermi level it is lowest (0.061) at −0.70 eV.", "The remaining notes are on the crystal's structure and ground state.", "The magnetic order is undecided, since the lowest states are too close to rank with confidence.", "In its magnetic order, a distortion strains the crystal by up to 0.3% and shifts atoms by up to 0.06 Å, which is averaged out in the structure that is given.", "Spin–orbit coupling takes the ground state's density of states at the Fermi level from 0.61 to 0.31 per eV per atom. So large a change may come from a sharp peak, and is then unreliable."]}, "run_times": {"this_property": ["Our DFT code, r²SCAN single point with density of states (16 atoms, 10×10×10 k-mesh, 18×18×18 k-mesh for the density of states, spin-polarised): 5.0 min on 16 vCPUs (AMD EPYC)."]}}